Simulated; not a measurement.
{"formula": "Rb5Au3O2", "space_group": "Pbam", "property": "Bader charges", "method": {"name": "r²SCAN+rVV10, with Bader's analysis of the density", "program": "our DFT code", "known_error": "In our tests on over 100 crystals, our DFT code's and VASP's mean charges of an element differed by 0.01 e in the median, and by about 0.3 e at most, in perchlorates, where our DFT code's match a calculation with all the electrons."}, "notes": ["Sites are numbered by element in the order of the structure's list, and are given only where an element's atoms differ by 0.05 e or more.", "A Bader charge is not an oxidation state: in a salt it's usually smaller, and in an alloy it also counts how the atoms share the space.", "Our own script averages the atoms' charges, and gives any maximum of the density on a bond between two like atoms of a non-metal or metalloid to those atoms.", "The values leave out spin–orbit coupling.", "The remaining notes are on the crystal's structure and ground state.", "In our tests on compounds of Rh, Ir, Pd, Pt or Au with oxygen or a halogen, the gap in r²SCAN+rVV10 was typically 30 to 50% narrower than HSE06's, which may itself be too wide.", "With spin–orbit coupling a gap in r²SCAN+rVV10 is usually too narrow, so it needn't be nearer the real one than the gap without."], "values": {"mean_charges_e": {"Rb": 0.79, "Au": -0.49, "O": -1.24}, "charges_of_unlike_sites_e": {"Au1": 0.1, "Au2": -0.78}, "mean_basin_volumes_Å3": {"Rb": 26.8, "Au": 40.8, "O": 16.4}}, "structure": {"cell": {"a": 7.267, "b": 14.175, "c": 5.615}, "sites": [["Rb", "2a", 0, 0, 0], ["Rb", "4g", 0.1113, 0.2642, 0], ["Rb", "4h", 0.1728, 0.6037, 0.5], ["Au", "2c", 0, 0.5, 0], ["Au", "4h", 0.1538, 0.8575, 0.5], ["O", "4g", 0.1773, 0.609, 0]], "relaxed_in": "r²SCAN+rVV10", "starting_structure": "a measured one from the Crystallography Open Database"}, "ground_state": {"method": "r²SCAN+rVV10", "program": "our DFT code", "energy_above_hull_meV_per_atom": 12, "magnetic_order": "none"}, "run_times": {"this_property": ["Our DFT code, r²SCAN+rVV10 single point with Bader charges (20 atoms, 64 k-points): 18 s on 16 vCPUs (AMD EPYC)."]}}